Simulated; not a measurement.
{"material": "amorphous Si₇₃B₂₇ at 2.394 g/cm³", "family": "covalent amorphous films", "design": {"base": "Si", "second": "B", "second_percent": 27, "third": null, "third_percent": 0, "fourth": null, "fourth_percent": 0, "packing": 102}, "nominal_atomic_percent": {"B": 27.0, "Si": 73.0}, "method": "One cell of this glass, which learned potentials quenched from the melt and DFT then relaxed. One cell's values scatter about the glass's. Springs hindered gas molecules from forming while it was hot, and where there is Si they also hinder any O from bonding to C or H. The density is an input. So fast a quench leaves far more dangling bonds than a real film has, and the composition may really crystallise or unmix. VASP then calculated the cells in r²SCAN+rVV10 at one k-point, without spin. A cell counts as relaxed if no force is over 0.15 eV/Å. A learned potential proposes how the ions follow a strain or a field, and directions in which it slides are pinned. That can leave one cell's modulus a fifth too high. The moduli are Voigt's averages, an upper bound. Neighbours are counted within 0.4 Å of the sum of their covalent radii but not across four-membered rings, and their means are over the atoms other than hydrogen. The mean bond length averages each kind of bond's median, and leaves out bonds to hydrogen. The formation energy is from the elements' crystals and molecules, whose runs had their own cutoff and k-meshes, with no correction. The electrons' responses are plain r²SCAN's. The spectrum is of independent electrons on a finer mesh, with the empty bands raised by HSE06's shift. The index is at 633 nm, from ε∞ in a finite field, with that spectrum's dispersion. A defect's absorption can pull a cell's index below √ε∞.", "check_against_measurements": {"summary": "Against measurements on deposited films, at their measured densities, this method's mean error, and its root-mean-square error in a change, were: Young's modulus 15% high and 31% (9 cases, and 4 with no value); index 31% high and 76% (10 cases, and 7 with no value); dielectric constant κ 4% low and 23% (13 cases, and 1 with no value). Over amorphous materials of all sorts, they were 1% high and 2% for 50 bond lengths, and 1% high and 13% for 53 coordination numbers. The index did no better than predicting no change. No formation energy or thermal conductivity was compared.", "properties": {"Young's modulus": {"bar": "missed, with an error in a change of 31%, against a bar of 22% and 143% for predicting no change", "least_change_taken_as_resolved": "37%"}, "dielectric constant κ": {"bar": "missed, with an error in a change of 23%, against a bar of 15% and 40% for predicting no change", "least_change_taken_as_resolved": "27%"}, "mean bond length": {"bar": "missed, with an error in a change of 2.7% among films, against a bar of 2% and 22% for predicting no change", "least_change_taken_as_resolved": "4%"}, "mean coordination number": {"bar": "missed, with an error in a change of 13% (15% among films), against a bar of 10% and 69% for predicting no change", "least_change_taken_as_resolved": "17%"}}, "failed": {"refractive index": "an error in a change of 76%, against a bar of 3.5% and 18% for predicting no change"}}, "atoms_in_the_cell": {"B": 26, "Si": 71}, "density_g_per_cm3": 2.394, "youngs_modulus_gpa": 132.772, "mean_coordination": 4.392, "mean_bond_length_angstrom": 2.181, "formation_energy_ev_per_atom": 0.313, "pressure_gpa": -0.418, "bulk_modulus_gpa": 91.677, "shear_modulus_gpa": 52.745, "hse06_gap_between_levels_at_gamma_ev": 0.338, "failures": ["It gave no response to a field. Its gap in r²SCAN is under 0.25 eV, which is too narrow for a finite field."], "structure_from_the_learned_potential": {"cubic_cell_side_angstrom": 11.642, "positions_angstrom": {"B": [[7.04, 0.791, 10.767], [5.306, 7.358, 2.39], [3.867, 0.434, 10.448], [5.22, 8.07, 11.232], [5.778, 2.413, 8.384], [0.873, 5.402, 1.95], [6.479, 10.155, 4.657], [5.658, 3.479, 0.198], [4.441, 8.364, 1.233], [2.06, 10.771, 2.792], [4.984, 6.761, 0.696], [6.567, 6.946, 11.379], [6.932, 8.68, 11.23], [0.567, 3.769, 2.678], [5.86, 0.654, 8.065], [3.519, 2.07, 10.324], [7.125, 1.394, 9.116], [8.301, 7.399, 4.706], [8.536, 0.789, 0.001], [6.525, 11.367, 9.428], [3.037, 0.427, 3.35], [4.798, 11.425, 9.146], [4.387, 3.038, 9.26], [4.152, 1.427, 8.638], [5.501, 11.444, 10.876], [11.264, 5.87, 0.876]], "Si": [[5.465, 2.97, 3.594], [10.44, 7.54, 0.208], [3.662, 0.245, 5.3], [8.459, 9.428, 4.803], [5.028, 1.585, 0.193], [2.336, 3.509, 5.984], [2.241, 3.946, 1.325], [7.398, 9.549, 9.478], [7.283, 7.805, 3.009], [0.979, 4.457, 9.684], [6.693, 6.058, 1.602], [1.009, 7.981, 9.149], [0.782, 4.618, 7.388], [2.165, 11.14, 10.934], [8.903, 1.817, 8.251], [8.449, 0.16, 1.982], [1.056, 11.577, 1.304], [1.641, 2.611, 10.879], [0.456, 3.227, 4.598], [10.56, 4.5, 5.964], [2.544, 8.904, 1.865], [4.2, 4.939, 0.186], [5.71, 9.912, 0.609], [10.331, 0.664, 6.814], [6.748, 7.187, 5.976], [3.791, 9.929, 8.339], [9.983, 11.305, 10.673], [5.068, 8.554, 5.023], [0.776, 0.632, 7.86], [3.265, 9.735, 6.074], [0.633, 7.364, 5.07], [3.847, 6.268, 7.914], [10.389, 7.627, 9.502], [9.94, 10.193, 2.902], [3.382, 4.751, 9.605], [6.786, 3.469, 6.966], [4.577, 8.009, 9.264], [10.64, 4.62, 11.027], [8.875, 1.724, 3.715], [0.377, 0.752, 10.123], [9.969, 10.035, 6.608], [4.113, 4.545, 4.765], [1.451, 10.032, 8.068], [8.206, 7.866, 0.874], [6.687, 7.708, 8.236], [10.975, 9.868, 0.663], [1.782, 6.956, 3.029], [4.768, 0.932, 2.433], [2.815, 2.46, 3.121], [9.006, 3.47, 2.21], [1.663, 6.728, 7.186], [9.318, 5.566, 9.345], [5.946, 0.106, 5.978], [5.482, 5.33, 6.485], [1.469, 8.972, 11.36], [6.407, 10.881, 2.733], [9.777, 2.488, 0.246], [6.734, 3.818, 1.823], [6.978, 2.022, 5.116], [6.278, 3.617, 9.979], [9.593, 9.703, 8.901], [3.995, 6.716, 3.759], [2.819, 1.495, 7.083], [10.532, 5.207, 2.644], [10.091, 6.404, 4.663], [10.96, 1.225, 4.658], [9.006, 4.007, 7.604], [0.591, 9.553, 5.808], [0.354, 10.872, 3.891], [7.068, 5.893, 9.731], [0.245, 2.192, 1.326]]}}, "structure_relaxed_by_dft": {"cubic_cell_side_angstrom": 11.642, "positions_angstrom": {"B": [[7.067, 0.756, 10.737], [5.297, 7.357, 2.375], [3.886, 0.368, 10.532], [5.199, 8.057, 11.205], [5.86, 2.407, 8.464], [0.866, 5.427, 1.935], [6.496, 10.165, 4.74], [5.664, 3.488, 0.174], [4.428, 8.362, 1.2], [2.158, 10.767, 2.722], [4.974, 6.747, 0.691], [6.567, 6.943, 11.376], [6.935, 8.681, 11.198], [0.529, 3.803, 2.661], [5.864, 0.619, 8.06], [3.513, 1.982, 10.326], [7.162, 1.291, 9.057], [8.277, 7.414, 4.685], [8.548, 0.802, 11.634], [6.541, 11.315, 9.406], [3.094, 0.388, 3.397], [4.82, 11.399, 9.16], [4.359, 2.995, 9.237], [4.224, 1.386, 8.632], [5.543, 11.412, 10.873], [11.299, 5.879, 0.807]], "Si": [[5.504, 2.994, 3.583], [10.43, 7.535, 0.173], [3.683, 0.219, 5.342], [8.506, 9.413, 4.858], [5.093, 1.562, 0.188], [2.343, 3.544, 5.997], [2.238, 3.887, 1.343], [7.431, 9.521, 9.425], [7.25, 7.935, 3.005], [0.95, 4.346, 9.656], [6.72, 6.109, 1.611], [0.987, 7.986, 9.188], [0.753, 4.646, 7.373], [2.2, 10.965, 10.893], [8.88, 1.829, 8.16], [8.435, 0.186, 1.986], [0.973, 11.512, 1.31], [1.662, 2.532, 10.903], [0.479, 3.232, 4.586], [10.572, 4.501, 5.909], [2.559, 8.877, 1.913], [4.166, 4.942, 0.177], [5.708, 9.883, 0.629], [10.35, 0.681, 6.745], [6.717, 7.204, 5.944], [3.686, 9.949, 8.444], [9.996, 11.263, 10.686], [4.995, 8.607, 5.118], [0.766, 0.727, 7.798], [3.143, 9.757, 6.156], [0.574, 7.367, 5.036], [3.814, 6.277, 7.933], [10.369, 7.619, 9.48], [9.871, 10.185, 2.926], [3.372, 4.724, 9.573], [6.783, 3.479, 6.994], [4.527, 8.005, 9.276], [10.632, 4.601, 10.984], [8.873, 1.76, 3.699], [0.392, 0.672, 10.108], [10.09, 10.043, 6.597], [4.119, 4.567, 4.756], [1.35, 10.257, 8.644], [8.2, 7.913, 0.883], [6.608, 7.77, 8.177], [10.909, 9.847, 0.72], [1.795, 6.942, 3.068], [4.858, 0.894, 2.437], [3.037, 2.402, 3.072], [9.013, 3.505, 2.185], [1.64, 6.768, 7.186], [9.274, 5.562, 9.337], [5.948, 0.119, 6.0], [5.492, 5.352, 6.493], [1.41, 8.828, 11.482], [6.471, 10.781, 2.765], [9.752, 2.504, 0.22], [6.748, 3.857, 1.792], [6.992, 2.038, 5.139], [6.121, 3.836, 9.95], [9.637, 9.712, 8.88], [4.023, 6.772, 3.811], [2.84, 1.536, 7.077], [10.54, 5.222, 2.61], [10.057, 6.414, 4.624], [10.987, 1.255, 4.594], [9.025, 4.039, 7.566], [0.696, 9.565, 5.683], [0.317, 10.909, 3.781], [7.036, 5.982, 9.695], [0.194, 2.186, 1.315]]}}, "run_times": ["melt and quenches on learned NEPs in LAMMPS, and an anneal on PET-MAD-S 1.6, 6 runs (97 to 103 atoms): 4,175 to 5,388 s each on 4 vCPUs (AMD EPYC).", "r²SCAN+rVV10 relaxation in VASP, 6 runs (97 to 103 atoms): 299 to 910 s each on 16 vCPUs (AMD EPYC, Intel Xeon).", "a step, with no result, 4 runs: 41 to 109 s each on 16 vCPUs (AMD EPYC, Intel Xeon).", "r²SCAN+rVV10 elastic constants in VASP, 6 runs (97 to 103 atoms): 749 to 1,210 s each on 16 vCPUs (AMD EPYC).", "HSE06 levels in VASP, 4 runs (97 to 103 atoms): 58 to 98 s each on 16 vCPUs (AMD EPYC).", "r²SCAN optical spectrum in VASP, 4 runs (97 to 103 atoms): 298 to 437 s each on 16 vCPUs (AMD EPYC)."]}